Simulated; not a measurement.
{"step": "Ni(tmeda)* → Ni* + tmeda*", "covered_by": "Cl*, 6 in the cell, or 5.2 a nm²", "abbreviations": {"tmeda": "tetramethylethylenediamine, C6H16N2"}, "face": "NiSi₂(111)", "about": "Part of a network of reactions for the thermal atomic layer deposition of NiSi2 on itself. The slab was cut from the crystal at rev-vdW-DF2's lattice (a = 5.437 Å), and is 10.9 Å thick, with its lowest 50% of atoms held and Si outermost. In rev-vdW-DF2 it had the lowest surface energy of 18 endings of 9 low-index faces that aren't polar, each in its smallest cell, at chemical potentials midway between those of the film's equilibria with its two neighbouring solids. In rev-vdW-DF2's tests of this slab with Cl, CO and an adatom, a finer k-mesh than the energies' moved an energy of adsorption by up to 0.02 eV (2.5%), a wider cell (where the site was the same) by 0.009 eV (1.1%), and more held layers by 0.01 eV (1.2%), where the percentages are of those energies' mean size.", "method": "Plane-wave PAW DFT in our DFT code. rev-vdW-DF2 made the structures and vibrations, from starts that learned potentials proposed, and r²SCAN+rVV10, optB88-vdW and RPBE are single points on those structures. optB88-vdW is close kin to rev-vdW-DF2, so their agreement shows little. RPBE has no dispersion, so it binds large fragments too weakly, to the slab and to each other. A star marks what is adsorbed. Energies are electronic, with no zero-point energy unless they say so. PET-MAD ran with D3 dispersion. The slab is Ni36Si72, with its lowest 54 atoms held, in a cell of 1.15 nm² by 32.5 Å, with a dipole correction. Its k-mesh is 2×2 shifted for structures and 3×3 shifted for energies, which are extrapolated from a Gaussian smearing of 0.2 eV. Each energy had a search for lower electronic states. rev-vdW-DF2's also tested for a magnet, and the other methods have spin only where it found one. In a bond or a structure the slab's atoms are marked (s) and the layer's (l), and z is from the slab's highest atom under the layer alone. Atoms count as bonded within 1.22 times the sum of their covalent radii plus 0.1 Å, and hollows of different stacking aren't told apart. Wavenumbers are with the slab held still, so by the reduced mass the stretch of a bond to one of its atoms is too low, by up to about half where that atom is much the lighter. The layer is held still too, so the stretch of a heavy atom's bond to one of its light atoms can be several times too low. The layer's copies are spectators, and whatever the equation names is added to them. Every structure has that same count, which stay whole on the slab but are arranged anew, and its energy is taken against the layer alone, as its own search arranged it, which needn't be the lowest way. What is added can squeeze the spectators into the rest of a small cell, which can cost more than on a wide face at this coverage. Only a metal atom that is added, bare or in a complex, may bond to spectators, and not if one of its ligands is their like. Any other bond to one counts as another species, and so as another step. Whether such a layer would form, or last at a process's temperature, isn't tested here. Each reactant and product is at its lowest found, in a cell of its own with the whole layer.", "the_layer_alone_in_rev-vdW-DF2": {"copies_by_their_bonds": {"Cl to 1 Si": 6}}, "search": "The learned potential PET-MAD began 32 scans, tried tops in 80 further arrangements of the spectators, and refined the lowest. DFT tried 4 of its lowest paths, and a lower one may exist. Moves between sites, of the spectators too, are taken to be faster than the step.", "known_errors": ["Against 15 barriers of small molecules on Ru, Rh, Ir and NiAl, derived from measurements (three are those of functionals that match molecular beams, one of them RPBE), the mean absolute error was 0.41 eV (46% of the mean size) in rev-vdW-DF2, 0.50 (55%) in r²SCAN+rVV10, 0.35 (39%) in optB88-vdW and 0.16 (18%) in RPBE. On average rev-vdW-DF2 put the 7 from the gas 0.56 eV (77%) too low, the 5 splittings on the surface 0.29 eV (31%) too low and the 3 recombinations 0.28 eV (22%) too high. In rev-vdW-DF2, 29 differences between them of over 0.2 eV (0.87 on average) were 58% off, and 86% had the right sign. So rev-vdW-DF2 missed our pass mark (0.2 eV and 25%, with differences under 50% off and 85% right in sign). RPBE met it. Trends between faces are barely tested. No measured case had a halogen, a precursor or a large ligand, or was on Mo or a silicide.", "In all 26 whole reactions that were checked against tabulated enthalpies (of metal halides, carbonyls and RuO₄), all four methods put the way from the gaseous precursor to the film too far uphill, by a mean 1.6 to 1.9 eV a molecule (47% to 57% of the mean size). Their spread doesn't show this error, and how it's shared among the steps is unknown.", "That check is of clean faces. Among spectators only two values were checked, water's binding among O on Ru and CO's barrier to burning among O on Rh (with 0.44 of a layer, against the measured 0.5), and the mean absolute error was 0.18 eV (20% of the mean size) in rev-vdW-DF2, 0.33 (37%) in r²SCAN+rVV10, 0.18 (21%) in optB88-vdW and 0.27 (30%) in RPBE. These are too few for a pass.", "A lower arrangement may exist. A fragment that is no step's reactant has seldom had such a start.", "Of 161 random states and tops on covered faces, a search twice as long from another seed found one lower by over 0.1 eV for 29 (18%), by 1.12 eV at most, and only a higher one for 25. It found one for 1 of the 2 that had none.", "In 14 random cases with no spin in the narrower cells, VASP's r²SCAN+rVV10 gave the saddles' heights over their two ends within 0.008 eV of this program's on average (1.0% of their mean size), and 0.04 eV at worst."], "outcome": "The top is a saddle that was converged on DFT's forces, with a negative curvature along its mode. DFT relaxations from its two sides gave the structures before and after it. Those could stop at 0.05 eV/Å, so either may be a shelf and no true minimum.", "top_above_the_reactants_eV": {"covered": {"rev-vdW-DF2": 0.83, "r²SCAN+rVV10": 0.9, "optB88-vdW": 0.82, "RPBE": 0.34, "range": "0.56 eV, 78% of their mean size (0.08 eV without RPBE)"}, "clean": {"rev-vdW-DF2": 0.48, "r²SCAN+rVV10": 0.5, "optB88-vdW": 0.46, "RPBE": 0.36}}, "top_above_the_products_eV": {"covered": {"rev-vdW-DF2": 0.71, "r²SCAN+rVV10": 0.86, "optB88-vdW": 0.69, "RPBE": -0.19, "range": "1.05 eV, 171% of their mean size (0.17 eV without RPBE)"}, "clean": {"rev-vdW-DF2": 0.39, "r²SCAN+rVV10": 0.41, "optB88-vdW": 0.36, "RPBE": 0.14}}, "reaction_energy_eV": {"covered": {"rev-vdW-DF2": 0.12, "r²SCAN+rVV10": 0.04, "optB88-vdW": 0.13, "RPBE": 0.53, "range": "0.49 eV, 239% of their mean size (0.09 eV without RPBE)", "signs": "agree"}, "clean": {"rev-vdW-DF2": 0.08, "r²SCAN+rVV10": 0.09, "optB88-vdW": 0.11, "RPBE": 0.23}}, "rise_of_the_top_from_the_clean_face_eV": {"rev-vdW-DF2": 0.21, "r²SCAN+rVV10": 0.33, "optB88-vdW": 0.11, "RPBE": -0.28, "range": "0.61 eV, 262% of their mean size (0.22 eV without RPBE)", "signs": "differ, but only by RPBE's"}, "rates": {"about": "By transition-state theory, at kT/h over the highest in free energy of the top and the two sides, with no tunnelling, diffusion or count of equivalent paths. Where two fragments meet, a constant is per site, and is to be multiplied by both coverages. The adsorbate's atoms vibrate harmonically on a rigid slab, with imaginary modes and those under 50 cm⁻¹ raised to that, which understates the entropy of what is loosely bound. They leave out the layer's own vibrations and the entropy of its arrangements.", "°C": [200, 300, 400], "forward": {"rev-vdW-DF2_zero_point_change_to_the_top_eV": -0.08, "rev-vdW-DF2_prefactor_over_the_top_at_300_°C_per_s": "4.0e+13", "log10_rate_constant_per_s": {"rev-vdW-DF2": [5.6, 7.0, 8.1], "r²SCAN+rVV10": [4.8, 6.4, 7.5], "optB88-vdW": [5.7, 7.1, 8.1], "RPBE": [6.2, 7.3, 8.1], "range": [1.4, 0.9, 0.6], "range_without_RPBE": [0.9, 0.7, 0.6]}}, "backward": {"rev-vdW-DF2_zero_point_change_to_the_top_eV": -0.12, "rev-vdW-DF2_prefactor_over_the_top_at_300_°C_per_s": "2.6e+14", "log10_rate_constant_per_s": {"rev-vdW-DF2": [8.0, 9.2, 10.0], "r²SCAN+rVV10": [6.4, 7.9, 8.9], "optB88-vdW": [8.2, 9.3, 10.2], "RPBE": [13.0, 13.1, 13.1], "range": [6.6, 5.2, 4.2], "range_without_RPBE": [1.8, 1.4, 1.3]}}}, "in_rev-vdW-DF2": {"apart": {"Ni(tmeda)*": "Ni to 3 Ni and 4 Si", "Ni*": "Ni to 3 Ni and 4 Si", "tmeda*": "N to 1 Si"}, "along_the_path": {"before": {"eV_against_the_top_on_the_structures_mesh": -0.8, "parting_Ni1–N6_Å": 2.08, "bonded": "Ni to 3 Ni and 4 Si"}, "top": {"eV_against_the_top_on_the_structures_mesh": 0.0, "parting_Ni1–N6_Å": 3.29, "bonded": "Ni to 3 Ni and 4 Si"}, "after": {"eV_against_the_top_on_the_structures_mesh": -0.06, "parting_Ni1–N6_Å": 3.63, "bonded": "Ni to 3 Ni and 4 Si"}}, "at_the_top": {"bonds_to_the_slab_Å": {"Ni1–Si(s)": [2.21, 2.31, 2.31, 2.32], "Ni1–Ni(s)": [2.58, 2.58, 2.58]}, "own_bonds_Å": {"C2–N6": 1.45, "N6–C7": 1.45, "N6–C11": 1.45, "C11–C14": 1.54, "C14–N17": 1.45, "N17–C18": 1.46, "N17–C22": 1.45}, "bader_charge_e": -0.0, "bader_charges_e": {"Ni1": -0.21, "C2": 0.35, "N6": -0.97, "C7": 0.34, "C11": 0.36, "C14": 0.34, "N17": -0.96, "C18": 0.34, "C22": 0.35}, "work_function_eV": {"the_layer_alone": 5.64, "with_it": 4.62}, "wavenumbers_cm-1": "39i 38 46 48 55 63 80 88 131 191 195 201 207 230 235 242 256 275 323 384 401 431 439 549 752 775 894 915 1005 1029 1035 1036 1045 1068 1076 1108 1117 1129 1205 1249 1266 1279 1314 1321 1341 1382 1387 1392 1408 1413 1417 1425 1426 1430 1434 1439 1441 1456 1459 2792 2796 2825 2833 2839 2854 2941 2951 2964 2967 2971 2980 3004 3015 3016 3019", "to_the_nearest_spectators_Å": ["H5–Cl(l) 2.93", "H10–Cl(l) 2.93", "H16–Cl(l) 3.07"], "structure_Å": "Ni1 0.00 0.00 0.48; C2 1.75 -0.86 4.57; H3 1.42 -0.74 5.63; H4 2.54 -0.12 4.36; H5 2.18 -1.87 4.47; N6 0.67 -0.70 3.62; C7 -0.35 -1.74 3.71; H8 -0.87 -1.74 4.69; H9 0.12 -2.72 3.55; H10 -1.11 -1.59 2.93; C11 0.19 0.66 3.45; H12 1.05 1.29 3.19; H13 -0.50 0.68 2.58; C14 -0.51 1.33 4.65; H15 0.17 1.30 5.52; H16 -0.64 2.40 4.38; N17 -1.76 0.71 5.05; C18 -2.84 0.94 4.09; H19 -2.56 0.57 3.09; H20 -3.10 2.01 4.00; H21 -3.73 0.38 4.41; C22 -2.16 1.06 6.40; H23 -1.35 0.81 7.10; H24 -3.06 0.50 6.68; H25 -2.39 2.15 6.51; Si(s) -0.01 0.00 -1.73; Ni(s) 1.91 -1.11 -0.85; Ni(s) 0.00 2.20 -0.86; Ni(s) -1.92 -1.11 -0.84; Si(s) 0.00 -2.26 0.02; Si(s) -1.96 1.13 0.00; Si(s) 1.96 1.13 0.01; Cl(l) 3.83 -2.21 2.07; Cl(l) -3.84 -2.20 2.08; Cl(l) -0.02 4.34 2.08"}}, "notes": ["Where a top lies below the reactants or the products, the barrier is only the rise to the higher of those."], "run_times": ["a search for a fragment's layers with the learned potential PET-MAD (126 atoms): 3,204 s on 16 vCPUs (AMD EPYC).", "anneals by molecular dynamics, and relaxations with a learned potential, and not DFT (114 atoms): 96 s on one shared H100.", "relaxations with a learned potential, and not DFT (114 atoms): 1 s on one shared H100.", "rev-vdW-DF2 relaxation of a slab in our DFT code, 4 runs (114 atoms): 76 to 162 s each on 16 vCPUs (AMD EPYC, Intel Xeon).", "rev-vdW-DF2 single point on a slab in our DFT code, with a search for lower electronic states, 4 runs (114 to 139 atoms): 41 to 507 s each on 16 vCPUs (AMD EPYC).", "a search for a fragment's poses with the learned potential PET-MAD (133 atoms): 1,034 s on 16 vCPUs (AMD EPYC).", "a search for a step's saddles with the learned potential PET-MAD, 2 runs (133 to 139 atoms): 2,156 to 3,290 s each on 16 vCPUs (AMD EPYC).", "a search for a fragment's poses among spectators with the learned potential PET-MAD (139 atoms): 699 s on 16 vCPUs (AMD EPYC).", "rev-vdW-DF2 search for a saddle and its ends in our DFT code, with the learned potential PET-MAD choosing the steps (139 atoms): 4,568 s on 16 vCPUs (AMD EPYC).", "r²SCAN+rVV10 single point on a slab in our DFT code, with a search for lower electronic states, 2 runs (114 to 139 atoms): 207 to 314 s each on 16 vCPUs (AMD EPYC, Intel Xeon).", "optB88-vdW single point on a slab in our DFT code, with a search for lower electronic states, 2 runs (114 to 139 atoms): 58 to 77 s each on 16 vCPUs (AMD EPYC).", "RPBE single point on a slab in our DFT code, with a search for lower electronic states, 2 runs (114 to 139 atoms): 57 to 86 s each on 16 vCPUs (AMD EPYC, Intel Xeon).", "rev-vdW-DF2 force constants of an adsorbate by finite differences in our DFT code, 5 runs (139 atoms): 608 to 991 s each on 16 vCPUs (AMD EPYC)."]}